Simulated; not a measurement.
{"formula": "Ba2LaNbO6", "space_group": "C2/m", "property": "point defect", "of": {"defect": "La on Ba's site"}, "method": {"name": "HSE06 supercell at one k-point, with the atoms held where r²SCAN left them after a search in PBEsol, and corrected for its size", "program": "VASP 6.6.1, with our DFT code for the band gap and the permittivities, and pydefect 0.10.1 for the correction"}, "notes": ["Charges from +1 to −1 were calculated, in a supercell of 60 atoms whose images lie 10.5 Å apart. There, at one mean-value k-point, away from Γ, VASP relaxed ten defect structures with PBEsol, and then, with r²SCAN, the best at each charge that the defect held. A relaxation stops, often at its first step in the second functional, once it is predicted to gain under 4 meV more in the first or 8 meV in the second, and that gain is counted. One that runs out of steps may have up to 50 meV left. The size correction (after Kumagai and Oba) uses a static permittivity of 35 to 61 by axis.", "Only the nearest neighbours are listed, so longer bonds may be left out.", "In such a compound of Nb, HSE06's gap may be too wide as well as too narrow, and the levels' depths err with it.", "The remaining notes are on the crystal's structure and ground state.", "In a wide-gap oxide of Ti, V, Nb, Ta, Mo or W, the gap in r²SCAN is typically 0 to 15% below the measured edge of absorption, by our tests."], "caution": "Some of these results are doubtful; see the notes after them.", "structure": {"cell": {"a": 10.529, "b": 6.092, "c": 6.171, "beta": 125.13}, "sites": [["Ba", "4i", 0.2478, 0, 0.7407], ["La", "2a", 0, 0, 0], ["Nb", "2d", 0, 0.5, 0.5], ["O", "4i", 0.2738, 0, 0.2012], ["O", "8j", 0.0402, 0.2687, 0.3152]], "relaxed_in": "r²SCAN", "starting_structure": "a measured one from the Crystallography Open Database"}, "values": {"host_band_gap_eV": 4.58, "stable_charges": [1, 0], "further_charges_may_be_stable": true, "transition_levels": [{"charges": "+1/0", "above_valence_band_eV": null, "below_conduction_band_eV": null}]}, "ground_state": {"method": "r²SCAN", "program": "our DFT code", "energy_above_hull_meV_per_atom": 0, "magnetic_order": "none"}, "notes_on_the_results": {"notes": ["VASP then ran HSE06 on three of the defect's structures and on the perfect cell, with the atoms held. Those are the states that were stable in r²SCAN or might become so, with any other spin that lay lowest in PBEsol but that neither of the two could hold, and the hybrid hasn't tested any other charge. The valence-band top is the perfect cell's highest level, moved by r²SCAN's step from its k-point to the true top, and the gap of 4.6 eV is HSE06's by our DFT code.", "As the Fermi level rises through the gap, the defect's charge goes from +1 to 0. (+1/0) isn't settled: at a charge of 0, the study in r²SCAN, with self-interaction taken out, traps its electron, and the hybrid binds it less than that study does, and by under 0.6 eV if at all, on a structure from that study. It isn't known whether the defect can turn negative.", "Counting from the valence-band top, the study from r²SCAN's energies, in the same gap, has (+1/0) at 4.10 eV. That study's energy at a charge of 0 isn't plain r²SCAN's, whose self-interaction tends to spread a carrier. The trapped electron's energy is taken from its orbital, as calculated in the same structure without that carrier.", "At a charge of +1, it has 9 O at 2.44 to 3.42 Å, where Ba had 9 O at 2.69 to 3.28 Å.", "With self-interaction taken out, the study in r²SCAN traps an electron 0.48 eV from the conduction-band bottom, at a charge of 0. Methods can differ by half an eV or more on such a carrier, even on one structure.", "Where La has a partly filled d or f shell, its levels are less sure, since its structures and spins come from semilocal functionals, and a hybrid too can misplace such a shell. At a charge of −1 the extra electrons spread widely from each of the search's usual starting structures that settled in PBEsol, whose conduction band lies too low. A DX centre isn't ruled out.", "These further numbers aren't settled. A state at a charge of 0 isn't counted, since a carrier is bound less than in r²SCAN with its self-interaction taken out. If it is counted, then by HSE06's own states, at +1 and 0, (+1/0) lies 0.28 eV below the conduction-band bottom.", "No starting structure put a second electron into the first one's distortion, so a state with two may lie lower than any here, which would deepen its level or add one."], "on_the_method": {"known_error": "This sort of defect wasn't checked systematically, but donors' levels deeper than 0.1 eV were 0.3 eV from measured ones on average, and anion vacancies' 0.5 eV."}}, "run_times": {"this_property": ["Our DFT code, r²SCAN single point (10 atoms, 60 k-points): 10 s on 4 vCPUs (Intel Xeon).", "Our DFT code, HSE06 single point with band energies (10 atoms, 3×3×3 k-mesh, bands at 6 k-points): 24 s on 16 vCPUs (AMD EPYC).", "Our DFT code, r²SCAN single point with band energies (10 atoms, 5×5×5 k-mesh, bands at 4 k-points): 19 s on 4 vCPUs (Intel Xeon).", "Our DFT code, r²SCAN DFPT Γ-point phonons, permittivity and Born charges with their ground state (10 atoms, 60 k-points, further k-points of its own for the field's response): 18 s on 16 vCPUs (AMD EPYC).", "pydefect, finite-size charge corrections, 18 runs: 2 to 3 s each on 4 vCPUs, summing to 41 s.", "Its runs, timed or not, include those on the perfect crystal, and the semilocal search for the defect's structures."]}}